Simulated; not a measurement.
{"formula": "La2Fe2O3S2", "space_group": "I4/mmm", "property": "electric field gradients and quadrupole couplings", "method": {"name": "r²SCAN", "program": "dft", "known_error": "In our tests on 74 crystals, none a known magnet or with a U, 83 quadrupole couplings lay typically 10% from the measured ones, but small ones can be far off, and in four salts with nearly degenerate d orbitals Fe's Mössbauer splittings were mostly 1.6 to 3 times too large."}, "notes": ["The gradients are for atoms at rest. Vzz is the tensor's principal value of largest size. A coupling is the size of eQVzz/h, for the isotope's tabulated quadrupole moment Q (Stone, IAEA, INDC(NDS)-0833, 2021). A site's number counts its element's sites in the structure's order.", "The remaining notes are on the crystal's structure and ground state.", "r²SCAN can choose the wrong magnetic order, or give one to a crystal that really has none.", "r²SCAN puts the magnetic metals Cr, Fe and Co too low in energy beside many of their compounds, so this crystal's energy above the hull may be too high."], "caution": "The crystal's structure or ground state is in some doubt; see the notes after the results.", "values": {"sites": {"La": {"Vzz_1e21_V_per_m2": 7.18, "asymmetry": 0.0, "Vzz_axis": "along c", "isotope": "139La", "quadrupole_coupling_size_MHz": 35.7, "highest_NQR_line_MHz": 7.66}, "Fe": {"Vzz_1e21_V_per_m2": 8.59, "asymmetry": 0.1}, "O1": {"Vzz_1e21_V_per_m2": -4.08, "asymmetry": 0.13, "isotope": "17O", "quadrupole_coupling_size_MHz": 2.53, "highest_NQR_line_MHz": 0.756}, "O2": {"Vzz_1e21_V_per_m2": 0.71, "asymmetry": 0.0, "isotope": "17O", "quadrupole_coupling_size_MHz": 0.44, "highest_NQR_line_MHz": 0.132}, "S": {"Vzz_1e21_V_per_m2": -3.37, "asymmetry": 0.0, "isotope": "33S", "quadrupole_coupling_size_MHz": 5.65, "highest_NQR_line_MHz": 2.82}}}, "structure": {"cell": {"a": 4.027, "c": 18.016}, "sites": [["La", "4e", 0, 0, 0.1809], ["Fe", "4c", 0, 0.5, 0], ["O", "2a", 0, 0, 0], ["O", "4d", 0, 0.5, 0.25], ["S", "4e", 0, 0, 0.408]], "relaxed_in": "r²SCAN", "starting_structure": "a calculated one from the Open Quantum Materials Database"}, "ground_state": {"method": "r²SCAN", "program": "dft", "energy_above_hull_meV_per_atom": 30, "magnetic_order": "antiferromagnetic"}, "notes_on_the_results": {"notes": ["The gradients are those of the magnetic state, whose order, uneven filling of the orbitals or slight distortion can give a site a gradient or an asymmetry that the structure's symmetry forbids. Where it makes a site's atoms differ, the largest is given. Vzz runs from −3.37 to −2.27 at S. An NQR line leaves out the hyperfine field of that order, which would split it.", "The remaining notes are on the crystal's structure and ground state.", "Without a U, the gap in r²SCAN of a compound with moments on an open d shell can be several times too narrow."]}, "run_times": {"this_property": ["r²SCAN single point with electric field gradients (36 atoms, 75 k-points, spin-polarised): 30 s on 16 vCPUs (AMD EPYC)."]}}